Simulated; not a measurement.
{"formula": "NaAlGe", "space_group": "P4/nmm", "property": "sound speeds, the Debye temperature, and rough estimates of the thermal conductivity", "method": {"name": "Christoffel's equation for sound, starting from the crystal as relaxed in revPBE+D3", "program": "dft", "run_in": "revPBE+D3", "by_quantity": ["Debye temperature, longitudinal speed of sound, transverse speed of sound: revPBE+D3, from the elastic constants"], "in_general": "The elastic constants, from strained cells in the ground state's own method, give the speeds and the Debye temperature. Cahill's model gives the conductivity of a glass, and Slack's formula a rough one for the crystal, with no scattering calculated and the anharmonicity guessed from Poisson's ratio. In our test on 51 measured crystals, with r²SCAN's elastic constants, Slack's was typically off by a factor of 2.6, either way. The ground state's own program gives the stresses. Our own scripts fit the elastic constants to them, and apply the published formulas."}, "structure": {"origin_choice": 2, "cell": {"a": 4.094, "c": 7.226}, "sites": [["Na", "2c", 0.25, 0.25, 0.3627], ["Al", "2a", 0.75, 0.25, 0], ["Ge", "2c", 0.25, 0.25, 0.7788]], "relaxed_in": "revPBE+D3", "starting_structure": "a measured one from the Crystallography Open Database"}, "values": {"longitudinal_sound_speed_of_a_polycrystal_in_km/s": 4.86, "shear_sound_speed_of_a_polycrystal_in_km/s": 2.78, "Debye_mean_of_the_sound_speeds_in_km/s": 3.08, "highest_sound_speed_in_any_direction_in_km/s": 5.27, "lowest_sound_speed_in_any_direction_in_km/s": 2.56, "acoustic_impedance_of_a_polycrystal_in_MRayl": 16.3, "Debye_temperature_from_the_elastic_constants_in_K": 336, "least_lattice_thermal_conductivity_at_300_K_by_Cahill's_model_in_W/(m_K)": 0.72, "lattice_thermal_conductivity_at_300_K_by_Slack's_formula_in_W/(m_K)": null}, "notes_on_the_results": {"notes": ["Sound, from the elastic constants by the DFT code's revPBE+D3: in a polycrystal 4.86 km/s lengthwise and 2.78 in shear, from a bulk modulus of 44.8 GPa, a shear modulus of 26.0 GPa and a density of 3.36 g/cm³. Its acoustic impedance is 16.3 MRayl.", "The three waves' speeds in km/s are 5.27, 2.63 and 2.56 along a; 4.86, 2.56 and 2.56 along c. Over all directions they range from 2.56 to 5.27.", "Debye temperature: 336 K, from a mean speed of 3.08 km/s, which is over the single crystal's directions and weights the slowest waves most.", "Cahill's model gives 0.72 W/(m K) at 300 K for the conductivity that its lattice would have as a glass, which is roughly the least that it could have.", "In revPBE+D3 it is a metal, whose electrons carry and scatter heat, so Slack's estimate is left out."]}, "run_times": {"this_calculation": ["revPBE+D3 relaxation in a fixed cell for the elastic constants, 4 runs (6 atoms, 2,890 k-points): from 13 s (4 steps) to 34 s (5 steps) on 16 vCPUs (AMD EPYC), summing to 93 s."]}}